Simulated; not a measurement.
{"formula": "DyCuOSe", "space_group": "P4/nmm", "property": "infrared spectrum", "method": {"name": "r²SCAN, from the harmonic vibrations at Γ and the Born charges", "program": "our DFT code", "known_error": "In our tests of r²SCAN on 200 measured infrared and Raman lines of 41 crystals, half of the frequencies were within 1.6% and nine in ten within 7%, soft ones worst, but no intensity was compared with a measurement; none of those tests used our PAW files with 4f in the core."}, "notes": ["By symmetry, the optical modes are 2A1g + 2B1g + 4Eg, seen in Raman spectra alone; and 3A2u + 3Eu, seen in infrared spectra alone.", "Only a few kinds of bond are examined in naming a mode's motion, so it may also stretch others.", "The lines are at their harmonic, transverse frequencies. Stability away from Γ wasn't calculated. Intensities are areas, averaged over directions and for a mole of the formula as it's written. A relative one has the largest as 100, and is null where symmetry forbids the line. Brackets give the direction of the field that is absorbed. Only the main shares of the kinetic energy are given.", "The remaining notes are on the crystal's structure and ground state.", "Dy is calculated as trivalent, with its 4f electrons held in the core, so their moment and levels are left out. Its PAW file is pslibrary's, regenerated with an added f projector that was set by agreement with VASP.", "r²SCAN puts Cu's and Ag's filled d levels too high, so such a compound's gap is typically 0.6 to 1.1 eV too narrow, and can close."], "structure": {"origin_choice": 2, "cell": {"a": 3.861, "c": 8.726}, "sites": [["Dy", "2c", 0.25, 0.25, 0.3716], ["Cu", "2a", 0.75, 0.25, 0], ["O", "2b", 0.75, 0.25, 0.5], ["Se", "2c", 0.25, 0.25, 0.8177]], "relaxed_in": "r²SCAN", "starting_structure": "a calculated one from the Materials Project"}, "values": {"infrared_active_lines": 6, "strongest_line_cm-1": 374, "its_intensity_km_per_mol": 1257, "total_intensity_km_per_mol": 2363, "highest_polar_longitudinal_frequency_cm-1": 574, "lines": [{"frequency_cm-1": 52, "symmetry": "Eu (⊥ c)", "relative_intensity": 1, "raman_active": false, "kinetic_energy": "Cu 52%, Dy 37%"}, {"frequency_cm-1": 75, "symmetry": "Eg", "relative_intensity": null, "raman_active": true, "kinetic_energy": "Cu 58%, Se 39%"}, {"frequency_cm-1": 90, "symmetry": "A2u (∥ c)", "relative_intensity": 2, "raman_active": false, "kinetic_energy": "Dy 41%, Cu 41%, Se 16%"}, {"frequency_cm-1": 93, "symmetry": "B1g", "relative_intensity": null, "raman_active": true, "kinetic_energy": "Cu 100%"}, {"frequency_cm-1": 108, "symmetry": "Eu (⊥ c)", "relative_intensity": 19, "raman_active": false, "kinetic_energy": "Se 67%, Cu 28%"}, {"frequency_cm-1": 121, "symmetry": "Eg", "relative_intensity": null, "raman_active": true, "kinetic_energy": "Dy 96%"}, {"frequency_cm-1": 155, "symmetry": "Eg", "relative_intensity": null, "raman_active": true, "kinetic_energy": "Se 61%, Cu 38%"}, {"frequency_cm-1": 159, "symmetry": "A2u (∥ c)", "relative_intensity": 9, "raman_active": false, "kinetic_energy": "Se 57%, Cu 39%"}, {"frequency_cm-1": 173, "symmetry": "A1g", "relative_intensity": null, "raman_active": true, "kinetic_energy": "Dy 54%, Se 46%"}, {"frequency_cm-1": 195, "symmetry": "A1g", "relative_intensity": null, "raman_active": true, "kinetic_energy": "Se 54%, Dy 46%"}, {"frequency_cm-1": 374, "symmetry": "Eu (⊥ c)", "relative_intensity": 100, "raman_active": false, "kinetic_energy": "O 92%", "motion": "stretches Dy–O"}, {"frequency_cm-1": 376, "symmetry": "B1g", "relative_intensity": null, "raman_active": true, "kinetic_energy": "O 100%", "motion": "stretches Dy–O"}, {"frequency_cm-1": 485, "symmetry": "A2u (∥ c)", "relative_intensity": 58, "raman_active": false, "kinetic_energy": "O 92%", "motion": "stretches Dy–O"}, {"frequency_cm-1": 539, "symmetry": "Eg", "relative_intensity": null, "raman_active": true, "kinetic_energy": "O 99%", "motion": "stretches Dy–O"}]}, "ground_state": {"method": "r²SCAN", "program": "our DFT code", "energy_above_hull_meV_per_atom": 10, "magnetic_order_without_4f_moments": "none"}, "repeats": [{"of": "the infrared spectrum", "report": ["Where the record gives no value, any figure that this repeat has for it isn't a value either.", "The force constants were calculated again, by displacements in VASP with r²SCAN, on the first calculation's structure, with no atom relaxed again. The highest mode lies at 534 cm⁻¹. The line at 374 cm⁻¹ moves to 367. The strengths rest on Born charges from finite fields in VASP with r²SCAN. The strongest line, at 367 cm⁻¹ and of symmetry Eu, has 1246 km/mol for each formula unit. All the infrared modes together have 2348, or 36.11 km/mol for each Å³. The strongest has 53% of the whole spectrum's strength.", "The f projector that our DFT code uses for Dy was set by agreement with VASP, so the two codes aren't wholly independent here."]}], "notes_on_the_results": {"notes": ["The Born charges, as means over directions and each element's atoms, are 4.46 for Dy, 0.84 for Cu, −3.13 for O and −2.17 for Se."]}, "run_times": {"this_property": ["Our DFT code, r²SCAN DFPT Γ-point phonons, permittivity and Born charges with their ground state (8 atoms, 100 k-points, 400-point k-mesh for the field's response in a reduced basis, 1,176-point k-mesh for the sum of the electric susceptibility): 1.8 min on 16 vCPUs (AMD EPYC)."]}}